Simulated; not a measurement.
{"material": "amorphous SiO₂/largely crystalline HfO₂ with an oxide layer of 75% Ge and 25% Zr", "family": "dipole layers between amorphous silica and largely crystalline hafnia", "design": {"dopant": "Zr", "codopant": "Ge", "share": 75}, "added_cations_1e14_per_cm2": {"Ge": 5.44, "Zr": 1.81}, "method": "Learned potentials made this structure. NEP89 quenched the two films, and PET-MAD relaxed them, and then, with every mass set to 25 u, melted the middle of the stack at 5000 K, held it at 3200 K for 4.5 ps, cooled it to 1400 K in 9 ps and then to 100 K, and relaxed it. r²SCAN at 500 eV (PAW, Γ point, dipole correction) then relaxed it for up to 12 steps, towards 0.12 eV/Å. Atoms tagged 0 stayed where the potentials put them, and those tagged 2 moved as one body. The undoped stacks' and crystalline oxides' values were calculated beforehand in the DFT code, with the same PAW files. A threshold shift is the vacuum step of a blank, which is the same stack with a layer of HfO₂, less this stack's.", "check_against_measurements": "This method missed its check: for six elements, differences between mean shifts were 0.32 V off, where 0.25 was allowed and predicting no change gives 0.44. That supports a large change's direction, and not its size. The other quantities are unchecked. No measured shift was compared for Ge. No measured shift was compared for Zr.", "limits": "There is no silicon channel, gate metal or fixed charge, and the layer was put at the interface by hand. The potentials have no explicit long-range electrostatics. PET-MAD's energies favour large dipoles more than r²SCAN's do, so it probably exaggerates differences between layers. The slab's free faces can set its gap. The melt's height is fixed by an assumed volume for each oxide, which the added thickness mostly repeats.", "note": "This is one small glass. Its step scatters from glass to glass by 0.6 to 1.2 V, depending on the layer, so only the mean of many is a prediction. A state's shares are as the DFT code divides it among the atoms, and another division would give other shares.", "zero_of_the_shifts": "The blank only adds HfO₂ to HfO₂, which should shift nothing, yet its vacuum step lies 0.26 ± 0.05 V from that of the stack with no layer, for an unknown cause. So the zero of these shifts is unsure by about that much, and those from the blank were mostly more negative than the measured ones. This layer's mean shift is negative from the blank and positive from the stack with no layer, so the calculation doesn't show which way it moves a threshold.", "threshold_shift_of_all_cells_V": {"mean": -0.076, "standard_error": 0.07, "cells": 124, "mean_from_the_stack_with_no_layer": 0.179}, "r2SCAN": {"vacuum_step_hafnia_less_silica_eV": -0.811, "slab_gap_eV": 4.009, "highest_filled_state_shares": {"O": 0.95, "Si": 0.0, "Hf": 0.03, "Ge": 0.01, "Zr": 0.0}, "lowest_empty_state_shares": {"O": 0.42, "Si": 0.04, "Hf": 0.05, "Ge": 0.1, "Zr": 0.39}, "threshold_shift_V": -0.578, "largest_force_left_eV_per_angstrom": 0.054, "dopants": {"Ge": {"effective_coordination_number": 3.98, "oxygen_bond_angstrom": 1.755, "share_of_its_oxygens_on_Si": 0.28, "share_of_its_oxygens_on_Hf": 0.76}, "Zr": {"effective_coordination_number": 4.7, "oxygen_bond_angstrom": 2.051, "share_of_its_oxygens_on_Si": 0.56, "share_of_its_oxygens_on_Hf": 0.44}}, "Si_O_Si_bridges": 40, "oxygens_on_one_Si": 16, "O_O_bonds": 0}, "structure_from_the_learned_potentials": {"cell_angstrom": [10.5, 10.5, 29.0], "elements": "O O O Si O O Si Si O O O O O O Si O O Si Si O O O Si O O Si Si Si Si O O O Si Si O O O O O O O O O Si O Si O O O O O O Si Si Si O Si O Si O Si O O Si O Si Si O O O O O O O Hf O O O Hf O O O Hf O O O O Hf Hf Hf O Hf Hf Hf O Hf Hf O Hf O Hf Hf O O O Hf Hf O O O O O Hf O O O Hf O O O Hf Hf O Hf O Hf Hf O O O O O O O O O Hf O O O O O O O Ge O Ge O O Ge Ge O O O Zr Zr O Ge O O O O O O Ge O O O", "tags": "001010111011001110000110000011110101011110001100110011000111111100001100212122211211121222112121112111212212211112122212222121111112221122221212111111111111111111111111", "positions_angstrom": [[1.993, 1.491, 8.89], [4.124, 2.274, 7.493], [4.126, 8.362, 10.39], [9.264, 4.665, 5.968], [8.766, 8.97, 10.132], [5.684, 2.677, 5.461], [4.928, 9.489, 9.412], [3.331, 3.424, 11.283], [0.362, 2.124, 13.789], [8.797, 4.752, 7.523], [9.232, 3.306, 17.416], [0.615, 5.676, 9.637], [2.145, 7.383, 7.953], [10.11, 0.345, 8.645], [6.457, 4.801, 10.817], [2.123, 0.176, 14.885], [5.335, 5.984, 10.675], [0.971, 0.713, 7.882], [4.201, 2.12, 5.887], [4.209, 0.537, 5.525], [8.827, 8.846, 5.978], [4.925, 0.285, 10.394], [8.697, 10.269, 9.215], [0.707, 1.694, 6.599], [6.186, 9.282, 5.958], [2.077, 8.446, 6.72], [9.853, 7.606, 6.288], [4.667, 9.713, 6.346], [3.789, 0.423, 11.582], [9.147, 7.682, 12.783], [8.72, 3.121, 9.723], [6.91, 4.877, 9.25], [0.854, 7.152, 8.917], [9.709, 3.152, 13.166], [7.365, 2.613, 7.592], [4.123, 4.482, 12.225], [4.688, 10.034, 7.934], [7.952, 0.756, 10.408], [1.686, 8.638, 12.86], [0.978, 8.273, 10.13], [2.389, 10.342, 11.0], [10.065, 7.369, 7.914], [2.804, 2.816, 5.314], [7.881, 3.848, 8.51], [3.744, 3.425, 9.698], [7.943, 2.338, 10.919], [1.689, 9.894, 7.325], [1.978, 3.761, 7.591], [10.034, 4.225, 11.967], [7.415, 5.326, 12.056], [3.549, 8.567, 6.045], [7.71, 10.076, 7.981], [6.692, 8.833, 14.76], [0.729, 4.999, 11.143], [2.926, 2.761, 8.46], [8.186, 3.61, 5.295], [1.425, 3.113, 6.206], [6.179, 8.41, 9.306], [0.658, 0.958, 14.891], [5.18, 8.999, 15.452], [5.561, 7.566, 10.582], [6.52, 3.162, 11.091], [8.645, 2.154, 12.373], [1.253, 9.278, 11.39], [9.304, 6.249, 5.552], [7.235, 2.443, 5.97], [7.643, 9.903, 6.371], [7.726, 0.898, 5.679], [0.855, 1.516, 16.462], [1.78, 3.786, 11.166], [0.268, 4.088, 5.635], [0.856, 7.983, 5.737], [8.257, 4.79, 23.652], [4.243, 8.325, 20.019], [1.713, 3.037, 23.276], [1.797, 7.933, 19.003], [8.255, 1.29, 23.648], [0.241, 10.038, 21.891], [9.628, 8.287, 22.177], [2.481, 5.96, 17.571], [4.299, 1.572, 19.9], [0.239, 3.039, 21.889], [3.349, 8.898, 14.179], [4.034, 7.288, 13.215], [6.89, 5.464, 19.123], [2.964, 10.045, 21.693], [4.755, 4.311, 17.435], [1.713, 10.038, 23.278], [1.714, 6.536, 23.272], [6.964, 6.538, 23.28], [10.461, 8.959, 17.136], [2.704, 9.664, 19.507], [4.38, 8.29, 22.175], [2.514, 2.783, 19.698], [3.008, 8.29, 23.644], [8.28, 9.953, 19.536], [8.488, 6.607, 19.474], [7.255, 9.8, 13.623], [6.96, 3.037, 23.277], [2.63, 2.878, 17.653], [5.636, 8.914, 17.683], [8.76, 3.043, 19.461], [0.565, 1.289, 23.704], [2.177, 5.362, 14.283], [3.008, 4.787, 23.643], [9.627, 1.288, 22.177], [0.87, 7.217, 17.132], [5.816, 8.292, 23.705], [5.489, 3.037, 21.887], [5.02, 6.984, 17.852], [9.278, 1.229, 20.11], [1.992, 7.837, 15.376], [3.406, 6.535, 19.27], [2.966, 6.54, 21.689], [7.526, 9.104, 16.17], [5.492, 6.54, 21.89], [4.375, 1.287, 22.177], [0.566, 4.791, 23.702], [5.094, 1.417, 17.08], [8.215, 10.038, 21.694], [6.963, 10.038, 23.277], [9.625, 4.788, 22.177], [8.258, 8.288, 23.65], [9.172, 4.974, 16.133], [0.567, 8.285, 23.703], [3.19, 1.295, 16.463], [3.153, 4.472, 16.144], [6.269, 10.412, 19.026], [9.33, 4.837, 20.137], [9.44, 8.376, 20.078], [3.71, 9.794, 17.762], [8.214, 6.538, 21.694], [0.242, 6.537, 21.883], [5.815, 4.788, 23.701], [6.884, 2.659, 19.047], [1.827, 0.907, 19.496], [4.378, 4.788, 22.173], [5.814, 1.287, 23.703], [2.961, 3.034, 21.69], [3.006, 1.29, 23.652], [3.629, 4.698, 20.0], [8.211, 3.042, 21.693], [0.584, 3.204, 19.128], [5.494, 10.039, 21.884], [9.165, 9.868, 16.469], [10.129, 6.623, 15.392], [0.559, 3.036, 17.381], [9.733, 6.255, 17.896], [1.142, 6.234, 12.043], [3.802, 5.598, 13.554], [7.572, 6.885, 12.804], [9.091, 3.992, 14.388], [3.599, 1.982, 11.909], [6.662, 7.989, 11.736], [0.855, 6.949, 13.844], [8.559, 9.592, 12.023], [3.293, 2.692, 15.202], [6.025, 5.428, 17.609], [9.813, 0.01, 14.946], [6.877, 7.248, 14.354], [7.305, 5.461, 16.444], [4.647, 5.216, 15.003], [0.842, 4.362, 16.304], [4.193, 10.156, 12.928], [5.628, 1.552, 18.723], [7.314, 8.227, 18.706], [8.703, 0.366, 17.781], [10.428, 10.104, 11.878]]}, "structure_after_r2SCAN": {"cell_angstrom": [10.5, 10.5, 29.0], "elements": "O O O Si O O Si Si O O O O O O Si O O Si Si O O O Si O O Si Si Si Si O O O Si Si O O O O O O O O O Si O Si O O O O O O Si Si Si O Si O Si O Si O O Si O Si Si O O O O O O O Hf O O O Hf O O O Hf O O O O Hf Hf Hf O Hf Hf Hf O Hf Hf O Hf O Hf Hf O O O Hf Hf O O O O O Hf O O O Hf O O O Hf Hf O Hf O Hf Hf O O O O O O O O O Hf O O O O O O O Ge O Ge O O Ge Ge O O O Zr Zr O Ge O O O O O O Ge O O O", "tags": "001010111011001110000110000011110101011110001100110011000111111100001100212122211211121222112121112111212212211112122212222121111112221122221212111111111111111111111111", "positions_angstrom": [[1.993, 1.491, 8.89], [4.124, 2.274, 7.493], [4.095, 8.309, 10.343], [9.264, 4.665, 5.968], [8.739, 8.947, 10.098], [5.684, 2.677, 5.461], [4.925, 9.44, 9.395], [3.262, 3.363, 11.262], [0.304, 2.136, 13.74], [8.797, 4.752, 7.523], [9.085, 3.253, 17.319], [0.602, 5.674, 9.623], [2.145, 7.383, 7.953], [10.11, 0.345, 8.645], [6.392, 4.736, 10.765], [2.005, 0.122, 14.806], [5.257, 5.905, 10.627], [0.971, 0.713, 7.882], [4.201, 2.12, 5.887], [4.209, 0.537, 5.525], [8.827, 8.846, 5.978], [4.927, 0.215, 10.404], [8.698, 10.267, 9.208], [0.707, 1.694, 6.599], [6.186, 9.282, 5.958], [2.077, 8.446, 6.72], [9.853, 7.606, 6.288], [4.667, 9.713, 6.346], [3.768, 0.37, 11.568], [9.123, 7.569, 12.69], [8.721, 3.142, 9.726], [6.875, 4.864, 9.214], [0.854, 7.152, 8.917], [9.666, 3.186, 13.142], [7.365, 2.613, 7.592], [4.018, 4.434, 12.203], [4.688, 10.034, 7.934], [7.953, 0.75, 10.381], [1.629, 8.587, 12.819], [0.938, 8.27, 10.116], [2.367, 10.308, 10.972], [10.065, 7.369, 7.914], [2.804, 2.816, 5.314], [7.881, 3.848, 8.51], [3.741, 3.418, 9.698], [7.911, 2.325, 10.878], [1.689, 9.894, 7.325], [1.978, 3.761, 7.591], [10.063, 4.353, 12.047], [7.352, 5.229, 12.008], [3.549, 8.567, 6.045], [7.71, 10.076, 7.981], [6.628, 8.742, 14.692], [0.774, 4.981, 11.115], [2.926, 2.761, 8.46], [8.186, 3.61, 5.295], [1.425, 3.113, 6.206], [6.146, 8.332, 9.252], [0.557, 0.925, 14.802], [5.119, 8.904, 15.382], [5.511, 7.483, 10.521], [6.456, 3.096, 11.002], [8.628, 2.217, 12.312], [1.221, 9.263, 11.374], [9.304, 6.249, 5.552], [7.235, 2.443, 5.97], [7.643, 9.903, 6.371], [7.726, 0.898, 5.679], [0.715, 1.46, 16.379], [1.695, 3.658, 11.07], [0.268, 4.088, 5.635], [0.856, 7.983, 5.737], [8.117, 4.732, 23.542], [4.119, 8.276, 19.892], [1.573, 2.98, 23.166], [1.666, 7.877, 18.888], [8.115, 1.233, 23.537], [0.102, 9.981, 21.78], [9.488, 8.23, 22.067], [2.358, 5.893, 17.486], [4.171, 1.523, 19.783], [0.1, 2.982, 21.778], [3.279, 8.837, 14.153], [3.968, 7.238, 13.19], [6.748, 5.41, 19.045], [2.824, 9.987, 21.582], [4.63, 4.213, 17.386], [1.574, 9.98, 23.168], [1.574, 6.479, 23.162], [6.824, 6.48, 23.17], [10.392, 8.909, 16.978], [2.57, 9.607, 19.392], [4.24, 8.232, 22.064], [2.372, 2.735, 19.596], [2.868, 8.232, 23.534], [8.151, 9.9, 19.429], [8.35, 6.547, 19.381], [7.18, 9.698, 13.536], [6.82, 2.98, 23.166], [2.506, 2.815, 17.563], [5.502, 8.836, 17.616], [8.625, 2.982, 19.37], [0.425, 1.231, 23.594], [2.101, 5.288, 14.261], [2.868, 4.73, 23.532], [9.488, 1.23, 22.066], [0.756, 7.144, 17.028], [5.677, 8.234, 23.594], [5.35, 2.979, 21.776], [4.877, 6.908, 17.752], [9.135, 1.168, 20.007], [1.899, 7.754, 15.286], [3.274, 6.474, 19.173], [2.826, 6.482, 21.578], [7.476, 9.022, 16.078], [5.352, 6.482, 21.78], [4.235, 1.23, 22.066], [0.427, 4.733, 23.592], [4.969, 1.349, 16.961], [8.076, 9.981, 21.583], [6.823, 9.981, 23.166], [9.486, 4.731, 22.067], [8.118, 8.23, 23.54], [9.03, 4.95, 16.078], [0.427, 8.228, 23.593], [3.06, 1.235, 16.386], [3.042, 4.388, 16.085], [6.146, 10.369, 18.913], [9.204, 4.783, 20.025], [9.304, 8.321, 19.965], [3.57, 9.736, 17.64], [8.074, 6.481, 21.584], [0.102, 6.48, 21.772], [5.676, 4.73, 23.591], [6.757, 2.608, 18.922], [1.712, 0.847, 19.359], [4.239, 4.73, 22.062], [5.674, 1.23, 23.593], [2.821, 2.976, 21.579], [2.866, 1.232, 23.542], [3.488, 4.641, 19.895], [8.072, 2.984, 21.582], [0.44, 3.132, 19.035], [5.354, 9.982, 21.774], [9.083, 9.825, 16.358], [10.044, 6.538, 15.271], [0.399, 2.976, 17.289], [9.598, 6.217, 17.788], [1.382, 6.17, 11.967], [3.721, 5.552, 13.526], [7.534, 6.788, 12.741], [8.965, 3.957, 14.351], [3.569, 1.929, 11.878], [6.627, 7.878, 11.664], [0.806, 6.855, 13.75], [8.541, 9.498, 11.995], [3.178, 2.627, 15.119], [5.883, 5.354, 17.533], [9.7, -0.011, 14.822], [6.836, 7.159, 14.283], [7.164, 5.418, 16.372], [4.562, 5.16, 14.973], [0.716, 4.315, 16.238], [4.141, 10.103, 12.92], [5.498, 1.508, 18.599], [7.167, 8.165, 18.622], [8.619, 0.304, 17.681], [10.391, 10.086, 11.858]]}, "run_times": ["melt and quench of 2 cells with the learned potential PET-MAD, 64 runs (168 atoms): 2,061 to 5,232 s each on 4 vCPUs (AMD EPYC, Intel Xeon).", "r²SCAN relaxation, 128 runs (168 atoms): 105 to 713 s each on 16 vCPUs (AMD EPYC, Intel Xeon).", "HSE06 single point, 3 runs (168 atoms): 410 to 518 s each on 16 vCPUs (AMD EPYC)."]}